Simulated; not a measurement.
{"formula": "Tm2FeC4", "space_group": "Ibam", "property": "orbital make-up of the electronic states", "method": {"name": "r²SCAN, with Löwdin's projections of the states", "program": "our DFT code", "known_error": "In our tests on 61 crystals, our DFT code and VASP agreed within 0.05 eV on a centre and 1 point on a share nine times in ten, but another choice of orbitals often changes a share by 10 to 60% of itself, and typically moves a centre by 0.1 eV, or by 0.3 for an early metal's d and 0.7 for a metal's p."}, "notes": ["Our DFT code projects the states on free atoms' orbitals, made orthogonal by Löwdin's method, and our own script averages over energy, so counts and shares are approximate.", "A shell's centre is the mean energy of the middle 80% of its filled states, over all its element's atoms, and its marks are the means around their 10% and 90% points. Its count includes its share of the bonds, so a formally empty shell has one too.", "Energies are from the Fermi level, and states are counted down to −12 eV, or −17 for Tm 5d and C 2p. A shell may have gaps between its marks, so its centre is a mean and needn't be a level. Weight in a distant band can pull a mark far out, and the centre too.", "Densities of states are of both spins, and are converged to about 5%, except beside narrow peaks and in dips. Those at the Fermi level are averaged over about 0.1 eV, so beside a steep edge they take in its tail.", "The rest of the states lies in shells that aren't named, such as most elements' outer s, or in no orbital, as between the atoms. Most metals' empty p shells aren't projected on, so their neighbours' counts and shares take in part of that weight.", "The d shell of Tm is wide enough to take in part of the neighbours' states, so its weight in the filled states and at the Fermi level can be too high.", "The remaining notes are on the crystal's structure and ground state.", "Tm is calculated as trivalent, with its 4f electrons held in the core, so their moment and levels are left out. Its PAW file is pslibrary's, regenerated with an added f projector that was set by agreement with VASP."], "caution": "The crystal's structure or ground state is in some doubt; see the notes after the results.", "values": {"filled_shells": {"Tm 5d": {"electrons_per_atom": 1.9, "centre_eV": -4.06, "lower_mark_eV": null, "upper_mark_eV": -1.0}, "Fe 3d": {"electrons_per_atom": 6.8, "centre_eV": -2.2, "lower_mark_eV": -6.0, "upper_mark_eV": -0.8}, "C 2p": {"electrons_per_atom": 3.2, "centre_eV": -4.9, "lower_mark_eV": -9.9, "upper_mark_eV": -1.4}}, "states_at_the_fermi_level_per_eV_per_atom": 0.02, "mean_states_per_eV_per_atom_in_ranges_from_the_fermi_level": {"−1.5 to 0 eV": 0.48, "−0.3 to 0 eV": 0.088, "0 to 0.3 eV": 0.043, "0 to 1.5 eV": 0.3}, "shares_at_the_fermi_level_percent": {"Fe 3d": 37, "C 2p": 33, "Tm 5d": 27, "the rest": 4}, "states_at_the_fermi_level_per_eV_per_atom_of_its_element": {"Tm 5d": 0.019, "Fe 3d": 0.051, "C 2p": 0.011}}, "structure": {"cell": {"a": 7.413, "b": 9.384, "c": 4.935}, "sites": [["Tm", "8j", 0.1554, 0.3555, 0], ["Fe", "4a", 0, 0, 0.25], ["C", "8j", 0.1601, 0.6298, 0], ["C", "8j", 0.1671, 0.0781, 0]], "relaxed_in": "r²SCAN", "starting_structure": "a calculated one from the Materials Project"}, "ground_state": {"method": "r²SCAN", "program": "our DFT code", "energy_above_hull_meV_per_atom": 0, "magnetic_order_without_4f_moments": "antiferromagnetic"}, "notes_on_the_results": {"notes": ["Part of Tm 5d lies far down, among the s bands, which pull its lower mark down to −11.5 eV, so that isn't given as a value.", "Within 1.5 eV of the Fermi level the density of states, per eV and atom and averaged over about 0.1 eV, is highest (0.82) at the lower end of that range. Within 1.5 eV of the Fermi level it is lowest (0.015) at +0.05 eV.", "The remaining notes are on the crystal's structure and ground state.", "DFT often gives a metal weak moments, outside its 4f shells, that the real one lacks, so this one's may not be real."]}, "run_times": {"this_property": ["Our DFT code, r²SCAN single point with density of states (28 atoms, 192 k-points, 1,350-point k-mesh for the density of states, spin-polarised): 4.6 min on 16 vCPUs (AMD EPYC)."]}}